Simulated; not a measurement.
{"formula": "AcNpO4(OH)2", "space_group": "P-1", "property": "relaxed structure and formation energy", "method": {"name": "r²SCAN", "program": "dft", "known_error": "On compounds of Pa to Cm in our tests, with or without rVV10, it missed over 50 measured formation enthalpies by 0.07 to 0.08 eV per atom and 147 volumes by 2.2% on average."}, "notes": ["A learned potential took the relaxation's first steps, and DFT finished it. No distortion of lower symmetry was looked for, except any that an order of spins or orbitals brings, so the crystal may be unstable against one.", "The values with spin–orbit coupling rest on a further run, with no atom moved. All the others leave it out. With Pa to Cm we haven't tested the coupling's effect on the formation energy against measurement, and it can differ much between functionals and between programs.", "The hull is built from a list of measured and predicted phases of these elements, in the same method. Most of those were relaxed by a learned potential and then loosely by DFT, which in a few left the potential's cell as it was.", "In our tests the cohesive energies of Th to Cm missed by up to 1 eV per atom.", "The formation energy leaves out zero-point energy, which matters with so much hydrogen.", "A label such as O1 counts that element's sites, in the structure's order.", "Our list of phases has no other structure of this formula, so none was compared.", "Actinium and neptunium have no stable isotopes, so this crystal is radioactive.", "Where empty 5f levels set the gap, that in r²SCAN can be far narrower than a hybrid functional's, and we haven't tested it against measurement.", "With spin–orbit coupling a gap in r²SCAN is usually too narrow, so it needn't be nearer the real one than the gap without."], "structure": {"cell": {"a": 4.848, "b": 5.799, "c": 5.841, "alpha": 67.05, "beta": 74.42, "gamma": 67.17}, "sites": [["Ac", "1a", 0, 0, 0], ["Np", "1h", 0.5, 0.5, 0.5], ["O", "2i", 0.1078, 0.7324, 0.7235], ["O", "2i", 0.2405, 0.5285, 0.2934], ["O", "2i", 0.4539, 0.1713, 0.7399], ["H", "2i", 0.0662, 0.3115, 0.2787]], "relaxed_in": "r²SCAN", "before_relaxation": {"source": "a calculated one from the Alexandria database", "space_group": "P-1", "cell": {"a": 5.085, "b": 5.599, "c": 5.987, "alpha": 66.76, "beta": 72.21, "gamma": 67.05}, "sites": [["Ac", "1a", 0, 0, 0], ["Np", "1h", 0.5, 0.5, 0.5], ["O", "2i", 0.0975, 0.7263, 0.7243], ["O", "2i", 0.2614, 0.5359, 0.2852], ["O", "2i", 0.4338, 0.1606, 0.7244], ["H", "2i", 0.0679, 0.32, 0.2837]]}}, "values": {"formation_energy_eV_per_atom": -2.468, "energy_above_hull_meV_per_atom": 23, "cohesive_energy_eV_per_atom": 5.43, "band_gap_eV": 1.4, "gap_is_direct": false, "least_direct_gap_eV": 1.44, "density_g_per_cm3": 6.76, "volume_Å3_per_atom": 13.8, "magnetic_order": "none", "formation_energy_with_spin_orbit_eV_per_atom": -2.501, "band_gap_with_spin_orbit_eV": 1.15, "least_direct_gap_with_spin_orbit_eV": 1.23, "dimensions_of_bonding": 3, "is_polar": false, "nearest_neighbours_Å": {"O–H": 0.98, "Np–O": 1.89, "Ac–O": 2.48}, "neighbours": {"Ac": "8 O (6 at 2.48 to 2.62 and 2 at 3.04 Å)", "Np": "6 O (2 at 1.89, 2 at 1.93 and 2 at 2.28 Å) [NpO₆ octahedron, uneven bonds, angles 86 to 94°]", "O1": "1 H at 0.98 Å, 1 Np at 2.28 Å and 1 Ac at 2.48 Å", "O2": "1 H at 1.80 Å (bonded to another atom), 1 Np at 1.89 Å and 1 Ac at 2.59 Å", "O3": "1 Np at 1.93 Å and 2 Ac at 2.62 and 3.04 Å", "H": "1 O at 0.98 Å, facing 1 O at 1.80 Å (O–H···O 153°)"}, "shortest_distances_of_other_pairs_Å": {"Ac–Np": 3.82}, "lowest_mixture_of_other_formulas": [{"formula": "Ac(OH)3", "space_group": "P6_3/m", "share_of_atoms": 0.467, "formation_energy_eV_per_atom": -2.093, "structure_is_by_analogy": true}, {"formula": "NpO3", "space_group": "I4/mcm", "share_of_atoms": 0.267, "formation_energy_eV_per_atom": -2.971, "structure_is_by_analogy": true}, {"formula": "AcNpO5", "space_group": "Immm", "share_of_atoms": 0.233, "formation_energy_eV_per_atom": -3.088, "structure_is_from": "Alexandria"}, {"formula": "O2", "space_group": "C2/m", "share_of_atoms": 0.033, "formation_energy_eV_per_atom": -0.028, "structure_is_from": "the Materials Project"}], "energy_above_that_mixture_meV_per_atom": 23}, "notes_on_the_results": {"notes": ["Through its 8 O, Ac shares edges with 2 Ac and 2 Np, and corners with 4 Np. Through its 6 O, Np shares edges with 2 Ac, and corners with 4 Ac.", "The formation energy is relative to fcc Ac, α-Np, O₂ molecules and H₂ molecules.", "No moments survive from a start with parallel spins.", "The band gap is indirect, from Γ to the zone-boundary point k = (0.5, 0.5, 0.5). The least direct gap lies at Γ. Here k is in the reciprocal axes of the conventional cell."]}, "run_times": {"relaxation_and_ground_state": ["The learned potential PET-OMat, first guess at the structure, which DFT may not use (10 atoms): 11 s on 4 vCPUs (AMD EPYC).", "r²SCAN single point, 2 runs (10 atoms): 10 s (48 k-points) and 71 s (80 k-points, spin-polarised) on 4 vCPUs (Intel Xeon).", "r²SCAN single point, 2 runs (10 atoms): 14 s (294 k-points) and 25 s (80 k-points, spin-polarised) on 16 vCPUs.", "r²SCAN relaxation (10 atoms, 80 k-points, 16 steps): 52 s on 16 vCPUs (Intel Xeon).", "r²SCAN single point with band energies (10 atoms, 60 k-points, bands at 278 k-points): 14 s on 16 vCPUs (Intel Xeon).", "r²SCAN single point with band energies (10 atoms, 60 k-points, bands at 37 k-points): 21 s on 4 vCPUs (Intel Xeon).", "r²SCAN+SOC single point with band energies, 2 runs (10 atoms, 48 k-points): 20 s (bands at 14 k-points) and 2.3 min (with a search for the band edges over many further k-points) on 16 vCPUs (Intel Xeon).", "Together these used 77 vCPU-minutes."]}}